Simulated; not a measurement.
{"formula": "Mg2NiRh", "space_group": "P4/mmm", "property": "orbital make-up of the electronic states", "method": {"name": "r²SCAN, with Löwdin's projections of the states", "program": "our DFT code", "known_error": "In our tests on 61 crystals, our DFT code and VASP agreed within 0.05 eV on a centre and 1 point on a share nine times in ten, but another choice of orbitals often changes a share by 10 to 60% of itself, and typically moves a centre by 0.1 eV, or by 0.3 for an early metal's d and 0.7 for a metal's p."}, "notes": ["Our DFT code projects the states on free atoms' orbitals, made orthogonal by Löwdin's method, and our own script averages over energy, so counts and shares are approximate.", "A shell's centre is the mean energy of the middle 80% of its filled states, over all its element's atoms, and its marks are the means around their 10% and 90% points. Its count includes its share of the bonds, so a formally empty shell has one too.", "Energies are from the Fermi level, and states are counted down to −12 eV. A shell may have gaps between its marks, so its centre is a mean and needn't be a level. Weight in a distant band can pull a mark far out, and the centre too.", "Densities of states are of both spins, and are converged to about 5%, except beside narrow peaks and in dips. Those at the Fermi level are averaged over about 0.1 eV, so beside a steep edge they take in its tail.", "The rest of the states lies in shells that aren't named, such as most elements' outer s, or in no orbital, as between the atoms. Most metals' empty p shells aren't projected on, so their neighbours' counts and shares take in part of that weight."], "structure": {"cell": {"a": 4.274, "c": 3.112}, "sites": [["Mg", "2e", 0, 0.5, 0.5], ["Ni", "1a", 0, 0, 0], ["Rh", "1c", 0.5, 0.5, 0]], "relaxed_in": "r²SCAN", "starting_structure": "a calculated one from the Alexandria database"}, "values": {"filled_shells": {"Ni 3d": {"electrons_per_atom": 9.1, "centre_eV": -1.19, "lower_mark_eV": -2.4, "upper_mark_eV": -0.6}, "Rh 4d": {"electrons_per_atom": 8.9, "centre_eV": -1.97, "lower_mark_eV": -3.4, "upper_mark_eV": -0.7}}, "states_at_the_fermi_level_per_eV_per_atom": 0.39, "mean_states_per_eV_per_atom_in_ranges_from_the_fermi_level": {"−1.5 to 0 eV": 1.85, "−0.3 to 0 eV": 0.56, "0 to 0.3 eV": 0.26, "0 to 1.5 eV": 0.31}, "shares_at_the_fermi_level_percent": {"Ni 3d": 42, "Rh 4d": 24, "the rest": 33}, "states_at_the_fermi_level_per_eV_per_atom_of_its_element": {"Ni 3d": 0.66, "Rh 4d": 0.38}}, "ground_state": {"method": "r²SCAN", "program": "our DFT code", "energy_above_hull_meV_per_atom": 25, "magnetic_order": "none"}, "notes_on_the_results": {"notes": ["Within 1.5 eV of the Fermi level the density of states, per eV and atom and averaged over about 0.1 eV, is highest (3.62) at −0.95 eV. It stays above half of that from −1.43 to −0.63 eV. Within 1.5 eV of the Fermi level it is lowest (0.18) at +0.65 eV."]}, "run_times": {"this_property": ["Our DFT code, r²SCAN single point with density of states (4 atoms, 704 k-points, 4,725-point k-mesh for the density of states): 14 s on 4 vCPUs (AMD EPYC)."]}}